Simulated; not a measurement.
{"formula": "V2Pd4Au3", "space_group": "C2/m", "property": "Mössbauer parameters", "of": {"nucleus": "197Au"}, "method": {"name": "r²SCAN", "program": "dft", "known_error": "Those of linear gold(I) were 11 to 38% too small, and those of square-planar gold(III) up to 1.9 mm/s off, most of all where the measured one is near zero. These runs use the DFT code's usual PAW data, as the ground state did."}, "notes": ["The hyperfine field rests on the calculated magnetic order, leaves out its orbital and dipolar parts, which can be as large, and isn't given as a value. It has hardly been tested at this nucleus, and may be several times off.", "Spin–orbit coupling is left out, which can move the gradients at and beside Au. In our tests it moved some heavy elements' by next to nothing, and Bi's in Bi₂Se₃ by over half.", "The gradients are those of the magnetic state, whose order, uneven filling of the orbitals or slight distortion can give a site a gradient or an asymmetry that the structure's symmetry forbids.", "The line was fitted to shifts from −1.47 to +2.45 mm/s, so one outside that range may be further off.", "The remaining notes are on the crystal's structure and ground state.", "r²SCAN can give a metal moments that are too large, or that the real one lacks, and can choose the wrong order."], "caution": "The crystal's structure or ground state is in some doubt; see the notes after the results.", "values": {"sites": {"Au1": {"isomer_shift_mm_per_s": null, "quadrupole_splitting_mm_per_s": 0.86, "Vzz_1e21_V_per_m2": 7.69, "asymmetry": 0.56, "Vzz_axis": "at 68° to its shortest bond (to Pd)", "contact_hyperfine_field_T": null}, "Au2": {"isomer_shift_mm_per_s": null, "quadrupole_splitting_mm_per_s": -0.43, "Vzz_1e21_V_per_m2": -3.74, "asymmetry": 0.73, "Vzz_axis": "along a", "contact_hyperfine_field_T": null}}}, "structure": {"cell": {"a": 9.196, "b": 2.817, "c": 11.633, "beta": 111.26}, "sites": [["V", "4i", 0.4481, 0, 0.7797], ["Pd", "4i", 0.2185, 0, 0.8864], ["Pd", "4i", 0.324, 0, 0.3246], ["Au", "2a", 0, 0, 0], ["Au", "4i", 0.1067, 0, 0.4396]], "relaxed_in": "r²SCAN", "starting_structure": "a calculated one from the Alexandria database"}, "ground_state": {"method": "r²SCAN", "program": "dft", "energy_above_hull_meV_per_atom": null, "magnetic_order": "antiferromagnetic"}, "notes_on_the_results": {"notes": ["The parameters are for atoms at rest. Velocities are for the γ ray of 77.3 keV. The splitting has the sign of eQVzz, for the ground level's tabulated quadrupole moment Q of +547 mb (Stone, IAEA, INDC(NDS)-0833, 2021). A site's number counts its element's sites in the structure's order.", "At Au1 the isomer shift comes out as +2.95 mm/s.", "At Au1 the calculation gives a contact hyperfine field of size 6.2 T.", "At Au2 the isomer shift comes out as +1.68 mm/s.", "At Au2 the calculation gives a contact hyperfine field of size 17.8 T.", "By Löwdin's projections in the DFT code, Au1's d orbitals hold 9.66 electrons, and dxy + dx²−y² − (dxz + dyz)/2 − dz² is +0.04, with z along the axis of Vzz; Au2's d orbitals hold 9.70 electrons, and dxy + dx²−y² − (dxz + dyz)/2 − dz² is −0.02, with z along the axis of Vzz. These counts move charge from anions to cations, so they compare only between sites with like neighbours, and to about 0.03 electron. A positive imbalance makes Vzz more positive, but uneven p orbitals, which aren't counted, often outweigh it.", "The isomer shift is against a source in Pt, from the density at the nucleus by a straight line that is fitted to the measured shifts of 12 sites. It misses those by nearly a fifth of their range, so the shift isn't given as a value.", "The remaining notes are on the crystal's structure and ground state.", "In its magnetic order, a distortion strains the crystal by up to 0.4%, which is averaged out in the structure that is given.", "We don't give the energy above the hull, which is in doubt."]}, "run_times": {"this_property": ["r²SCAN single point with electric field gradients (18 atoms, 702 k-points, spin-polarised): 7.0 min on 60 vCPUs (Intel Xeon).", "r²SCAN single point with electric field gradients on a coarser k-mesh as a check (18 atoms, 352 k-points, spin-polarised): 2.1 min on 16 vCPUs (Intel Xeon).", "r²SCAN single point (18 atoms, 352 k-points, spin-polarised): 2.6 min on 16 vCPUs (AMD EPYC).", "Together these used 8.3 vCPU-hours."]}}